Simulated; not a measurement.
{"formula": "Sr2Bi2Se5", "space_group": "P-3m1", "property": "spin–orbit splittings at the band edges", "method": {"name": "r²SCAN with spin–orbit coupling", "program": "dft", "known_error": "In our tests on 11 semiconductors with no atom heavier than tellurium, r²SCAN's split-off energies were typically 5% under the measured ones (in Carrier and Wei, arXiv:cond-mat/0403409), while its gaps are usually too narrow, and its spin splittings have had only one test against measurement (Sakano et al., arXiv:1205.3005)."}, "notes": ["The bands, and so the gap, were made self-consistent with spin–orbit coupling, with no atom moved.", "The crystal has an inversion, which with time reversal keeps every level twofold, so no band's spins are split.", "The remaining notes are on the crystal's structure and ground state.", "The ground state's two gaps alone don't show whether spin–orbit coupling has inverted the bands.", "Without spin–orbit coupling, the gap in r²SCAN+rVV10 of a compound of Pb, Bi or Po can be far wider than the real one, as it is in PbTe and Bi₂Te₃.", "With spin–orbit coupling a gap in r²SCAN+rVV10 is usually too narrow, unless the bands are inverted, so it needn't be nearer the real one than the gap without."], "caution": "Some of these results are doubtful; see the notes after them.", "values": {"r²SCAN_gap_without_the_coupling_eV": 0.99, "r²SCAN_gap_with_the_coupling_eV": 0.4, "valence_top_at": "Γ", "conduction_bottom_at": "Γ", "valence_spin_splitting_meV": 0, "valence_spin_splitting_coefficient_α_eV_Å": 0, "conduction_spin_splitting_meV": 0, "conduction_spin_splitting_coefficient_α_eV_Å": 0}, "structure": {"cell": {"a": 4.27, "c": 16.909}, "sites": [["Sr", "2d", "1/3", "2/3", 0.1094], ["Bi", "2c", 0, 0, 0.3316], ["Se", "1a", 0, 0, 0], ["Se", "2d", "1/3", "2/3", 0.4189], ["Se", "2d", "1/3", "2/3", 0.7819]], "relaxed_in": "r²SCAN+rVV10", "starting_structure": "a calculated one, made by putting other elements into a structure from the Materials Project or the Crystallography Open Database and relaxing it with the learned potential PET-OMat"}, "ground_state": {"method": "r²SCAN+rVV10", "program": "dft", "energy_above_hull_meV_per_atom": 36, "magnetic_order": "none"}, "notes_on_the_results": {"notes": ["In so narrow a gap the coupling may have inverted the bands, which this calculation doesn't check.", "Without the coupling, neither edge is a threefold level that lies clear of the other bands, so no split-off energy is given."]}, "run_times": {"this_property": ["r²SCAN single point, 2 runs (9 atoms): 9 s (36 k-points) and 18 s (225 k-points) on 4 vCPUs (AMD EPYC).", "r²SCAN single point with band energies (9 atoms, 144 k-points, bands at 95 k-points): 9 s on 16 vCPUs (AMD EPYC).", "r²SCAN single point with band energies (9 atoms, 144 k-points, bands at 4 k-points): 11 s on 4 vCPUs (AMD EPYC).", "r²SCAN+SOC single point with band energies (9 atoms, 98 k-points, with a search for the band edges over many further k-points): 10 s on 16 vCPUs (AMD EPYC).", "Together these used 7.6 vCPU-minutes."]}}